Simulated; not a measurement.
{"formula": "CuNi2(PO4)2", "space_group": "P-1", "property": "altermagnetism and spin splitting", "method": {"name": "r²SCAN+U (U = 3 eV on Cu and 2.4 eV on Ni)", "program": "dft", "known_error": "Its classing of a given order agreed with a second analysis for all 137 antiferromagnets in our tests, so it is as sure as the calculated order and structure."}, "notes": ["These values belong to the calculated collinear order, which may well not be the real one, and another order would have others.", "In the calculated order, spins are opposed in all of the Ni–Ni pairs at 3.11 Å and in all of the Cu–Ni pairs at 3.27 Å. The real crystal's pattern can be another.", "The remaining notes are on the crystal's structure and ground state.", "In our tests on ten oxides and oxychlorides of divalent Cu, the gap in r²SCAN with a U missed measured ones by 0.4 eV on average, and was from 1.0 too narrow to 0.4 too wide.", "r²SCAN+U can choose the wrong magnetic order, or give one to a crystal that really has none.", "Where Cu is beyond divalent, the gap and the moments can be false: r²SCAN with a U gave both to LaCuO₃, whose films are paramagnetic metals (Wang et al., arXiv:2504.07369, 2025)."], "caution": "The crystal's structure or ground state is in some doubt; see the notes after the results.", "values": {"is_altermagnet": false, "largest_spin_moment_within_a_sphere_μB": 1.71}, "structure": {"cell": {"a": 4.765, "b": 5.3, "c": 6.377, "alpha": 72.29, "beta": 86.82, "gamma": 68.22}, "sites": [["Cu", "1a", 0, 0, 0], ["Ni", "2i", 0.2995, 0.2462, 0.302], ["P", "2i", 0.3585, 0.3583, 0.774], ["O", "2i", 0.1446, 0.6632, 0.6694], ["O", "2i", 0.2415, 0.2216, -0.0043], ["O", "2i", 0.3248, 0.6422, 0.1745], ["O", "2i", 0.3945, 0.1672, 0.6257]], "relaxed_in": "r²SCAN+U (U = 3 eV on Cu and 2.4 eV on Ni)", "starting_structure": "a calculated one from the Open Quantum Materials Database"}, "ground_state": {"method": "r²SCAN+U", "program": "dft", "energy_above_hull_meV_per_atom": 14, "magnetic_order": "antiferromagnetic"}, "notes_on_the_results": {"notes": ["It isn't an altermagnet, since a translation takes one spin's atoms to the other's, which makes the two spins' bands the same at every k-point. None of the orders that were searched is one.", "The remaining notes are on the crystal's structure and ground state.", "The crystal lies 14 meV per atom above another structure of this formula, one from the Materials Project in space group P2_1/c."]}}